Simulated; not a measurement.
{"property": "core-level binding energies and their shifts (XPS)", "surface": "amorphous InGaZnO₄ with 6.9 OH per nm²", "species": "What this step leaves on the surface.", "step": "Later ligand exchange, on amorphous InGaZnO₄ with 6.9 OH per nm²: first Zr(NMe₂)₄ binds at O–H and loses NMe₂ as HNMe₂; and in this step the grafted group loses NMe₂ as HNMe₂ to another O–H", "equation": "O–H* + O–Zr(NMe₂)₃* → (O)₂Zr(NMe₂)₂* + HNMe₂", "notation": "A star marks what is bound to the surface. The atoms before a grafted atom count the surface's hydrogens that its ligands have taken, and it may be bonded to more. NMe₂ is dimethylamido.", "molecules": ["Zr(NMe₂)₄, tetrakis(dimethylamido)zirconium (TDMAZ)", "HNMe₂, dimethylamine"], "structure_from": "r²SCAN+rVV10 in our DFT code relaxed it, after a search with a learned potential. In that functional the step's energy is +0.13 eV, where a negative one is downhill. That doesn't show that the step occurs, and the product may have lower forms.", "series": ["Core levels after a step on several surfaces: first Zr(NMe₂)₄ binds at X–H and loses NMe₂ as HNMe₂; and in this step the grafted group loses NMe₂ as HNMe₂ to another X–H, changing the surface", "Core levels after a step on amorphous InGaZnO₄ with 6.9 OH per nm²: first M(NMe₂)₄ binds at O–H and loses NMe₂ as HNMe₂; and in this step the grafted group loses NMe₂ as HNMe₂ to another O–H, changing the central atom M", "Core levels after a step on amorphous InGaZnO₄ with 6.9 OH per nm²: first ZrL₄ binds at O–H and loses L as HL; and in this step the grafted group loses L as HL to another O–H, changing the ligand L", "Core levels after a step on amorphous InGaZnO₄ with 6.9 OH per nm²: first a precursor of Zr binds at O–H and loses NMe₂ as HNMe₂; and in this step the grafted group loses NMe₂ as HNMe₂ to another O–H, changing the rest of the precursor", "Core levels after a step on amorphous InGaZnO₄ with 6.9 OH per nm²: Zr(NMe₂)₄ loses one NMe₂ after another, the first as it arrives from the gas, changing the number of ligands already lost"], "slab": "The slab was cut from a glass that the learned potential PET-MAD-S 1.6 quenched from the melt, and that r²SCAN+rVV10 relaxed to zero stress. Its lower part is held, and carries three split water molecules. That potential placed the water, and annealed the slab, and r²SCAN+rVV10 then chose among several forms. Here its cell has 55 O, 12 Zn, 12 In, 12 Ga, 24 H, Zr, 4 C and 2 N in all, on 1.16 nm², which makes 0.86 of the added species per nm². This is one patch of 1.2 nm² of one glass, whose sites differ from each other and from other patches'. The clean face is metastable, as a rearranged form of a slab of 105 atoms lies about 0.4 eV lower in r²SCAN+rVV10.", "definition": "A binding energy is the energy that takes one electron out of that atom's core shell, with the other electrons relaxed and the nuclei held, as in the main line of an X-ray photoelectron spectrum (XPS). It counts from the clean face's vacuum level, with the substrate's own lines held where they are on the clean face, as spectra are aligned in practice. A measured spectrum counts from the sample's Fermi level, and so lies several eV lower, so it's the distances between the lines here, the substrate's included, that compare with one. A shift is this line less the other, so that a positive one is a higher binding energy. Its initial-state part is the change in the depth of the shell's Kohn–Sham level without a hole, and its final-state part is the rest, which is negative where the hole is better screened. Satellites, multiplets and vibrations are left out.", "method": "Plane-wave PAW DFT in VASP 6.6.1, in r²SCAN, HSE06 and PBEsol, all on that one structure, with a cutoff of 450 eV, real-space projectors, Gaussian smearing of 0.05 eV, the Γ point, and the Coulomb kernel cut off across the vacuum. The PAW files are O, Zn, In_d, Ga_d, H, Zr_sv, C and N_GW. Each energy is the difference of two self-consistent total energies, with and without the hole (ΔSCF). The hole is spherical and has no spin, and the rest of the core is frozen. The runs have no spin. The electron leaves the slab. Our own classical correction turns the thin slab, with a hole in every cell, into a thick solid with one hole. It treats the hole as a charge in a layered dielectric (after Komsa and Pasquarello, Phys. Rev. Lett. 110, 095505, 2013), whose permittivity is the slab's own answer to a field in r²SCAN. With a hole the bands' fillings are held, with few or no empty bands, so VASP's warnings of too few bands and of their order are expected. The energy is minimised until a step gains under 3 meV, or for at most 16 steps (twice, if those still gain over 30), in PBEsol from the ground state's orbitals, and then in each other functional from the last one's. That aims at the state which grows out of the ground state, though where the hole pulls an empty level down, electrons can drift into it. Charges are Bader's, from critic2, and count the hole's own. They're only a rough guide to a shift, since a hole makes its atom's basin swell, and the border between two atoms of one element moves easily. So a species' gain of Bader electrons overstates what the hole draws from the slab, most of all where its atom is bonded to the surface. A bond here is a distance within about 0.4 Å of the sum of two covalent radii.", "scale": "The calculation gives only differences, so each functional is made to match one measured line of each element, which no shift depends on: Zr 3d5/2 at 178.8 eV from the Fermi level in zirconium (as given by the X-Ray Data Booklet), with HSE06 made to match r²SCAN on ZrCl4 gas instead; N 1s at 405.52 eV in NH3 gas (as given by Jana and Herbert, 2023); C 1s at 290.84 eV in CH4 gas (as given by Wang and Chong, 2025); O 1s at 539.9 eV in H2O gas (as given by Ozaki et al., 2016); Ga 2p3/2 at 1116.4 eV from the Fermi level in gallium (as given by the X-Ray Data Booklet), with HSE06 made to match r²SCAN on GaMe3 gas instead; In 3d5/2 at 443.9 eV from the Fermi level in indium (as given by the X-Ray Data Booklet), with HSE06 made to match r²SCAN on InMe3 gas instead; Zn 2p3/2 at 1021.8 eV from the Fermi level in zinc (as given by the X-Ray Data Booklet), with HSE06 made to match r²SCAN on ZnMe2 gas instead. ", "known_errors": "Our lab check was on OH, water and small molecules on oxides, half of them on TiO₂. r²SCAN missed 14 measured shifts between two lines of one element in one sample by 0.30 eV on average, or 11% of their mean size (HSE06 by 0.31 eV and PBEsol by 0.29 eV), and by 1.1 at most, and had the right sign in 14 of the 14 of 0.2 eV or more. It missed 4 distances between lines of unlike elements by 0.34 eV on average, or 0.16% (HSE06 by 0.26 eV and PBEsol by 0.53 eV), and by 0.5 at most. That met our own marks. It had no case like this one, with such a species on this sort of substrate, so these values' errors may be larger. A transition metal's own line in a compound is less sure: r²SCAN missed 6 measured shifts of Ti, Cr, Fe and Co between gases by 0.45 eV on average, or 18% (HSE06 by 0.30 eV). The scale of Zr, Ga, In and Zn is set in a metallic crystal, and carries over to other materials less well. On such scales r²SCAN's binding energies of gases were off from measurements by -0.1 to +0.1 eV for Sn, -1.2 to -0.3 eV for Ti, -1.1 to -0.3 eV for Cr, +0.3 to +0.4 eV for Fe and +0.2 to +0.9 eV for Co (at most 0.3%), and no other element was tested. A distance between such a line and another element's has that error too, and shifts between like compounds should be surer. On the molecules by which we chose the PAW files, r²SCAN's shifts differed on average from those of all-electron PySCF, whose whole core relaxes, by 0.05 eV for Zr (2%; 4 molecules; 0.05 eV in the final-state part alone), 0.04 eV for N (1%; 8 molecules; 0.02 eV in the final-state part alone), 0.05 eV for C (1%; 10 molecules; 0.03 eV in the final-state part alone), 0.03 eV for O (2%; 8 molecules; 0.05 eV in the final-state part alone), 0.04 eV for Ga (2%; 4 molecules; 0.29 eV in the final-state part alone), 0.04 eV for In (2%; 3 molecules; 0.08 eV in the final-state part alone) and 0.14 eV for Zn (6%; 3 molecules; 0.29 eV in the final-state part alone). In tests on a few insulators and semiconductors, a line moved by 0.03 eV on average and 0.16 at most with the holes twice as far apart, at the same coverage (21 holes, in PBEsol); by 0.03 eV on average and 0.10 at most with a thicker slab (9 holes, in PBEsol); by 0.01 eV on average and 0.08 at most with a finer k-mesh (15 holes, in PBEsol); by 0.03 eV on average and 0.13 at most with a cutoff of 600 eV and exact projectors (9 holes, in r²SCAN). Between our thin slabs of one compound, the distance of the substrate's own lines from each other varies by up to about 0.4 eV (0.7 in SrTiO₃). No shift of a surface species from a free molecule was checked against measurements, and such a one also has the error of the face's vacuum level. The lines are for this coverage, and include the field of the species in the other cells. In three PBEsol tests outside metals, a quarter of the coverage moved a line by 0.14 to 0.37 eV, or 14 to 27% of the species' change to the vacuum level. A line also depends on its structure: bonds 0.02 Å shorter moved one molecule's Hf 4f by 0.22 eV.", "doubts_on_the_structure": ["Each line's atom is described by its bonds in the structure that was used."], "substrate": {"about": "Its own lines are of a hole on one atom near the clean slab's middle, which is only 5 Å under its outermost atoms, moved by their initial-state shifts to the mean of that element's atoms there.", "binding_energy_eV": {"In 3d5/2": {"r²SCAN": 448.97, "HSE06": 449.05, "PBEsol": 448.82}, "Ga 2p3/2": {"r²SCAN": 1121.72, "HSE06": 1121.84, "PBEsol": 1121.49}, "Zn 2p3/2": {"r²SCAN": 1025.85, "HSE06": 1025.97, "PBEsol": 1025.75}, "O 1s": {"r²SCAN": 534.55, "HSE06": 534.54, "PBEsol": 534.64}}, "standard_deviation_of_those_atoms'_levels_in_r²SCAN_eV": {"In": 0.35, "Ga": 0.36, "Zn": 0.21, "O": 0.43}, "electronic_permittivity_in_the_slab's_middle_in_r²SCAN": 4.0, "change_of_the_vacuum_level_from_the_clean_face's_in_r²SCAN_eV": -0.17}, "lines": [{"line": "Zr 3d5/2", "atom": "Zr1", "which_is": "Zr in C4H12N2Zr, bonded to 2 N, and to 3 O of the surface", "atoms_like_it_with_itself": 1, "bond_lengths_ang": {"N": [2.04, 2.78], "surface O": [1.96, 2.03, 2.05]}, "height_over_the_clean_face's_outermost_heavy_atom_ang": -0.6, "binding_energy_eV": {"r²SCAN": 185.33, "HSE06": 185.38, "PBEsol": 185.0}, "shifts": [{"from": "free Zr(NMe2)4's Zr bonded to 4 N", "eV": {"r²SCAN": 0.11, "HSE06": 0.16, "PBEsol": 0.07}, "initial-state_part_in_r²SCAN_eV": 0.73, "final-state_part_in_r²SCAN_eV": -0.62}], "in_r²SCAN": {"bader_charge_without_and_with_the_hole_e": [2.5, 2.49], "species'_gain_of_bader_electrons_with_the_hole": 0.6, "correction_for_the_hole's_images_already_included_eV": 2.87}}, {"line": "N 1s", "atom": "N2", "which_is": "N in C4H12N2Zr, bonded to 2 C and Zr, and to Ga of the surface", "atoms_like_it_with_itself": 1, "bond_lengths_ang": {"C": [1.47, 1.48], "Zr": [2.78], "surface Ga": [1.91]}, "height_over_the_clean_face's_outermost_heavy_atom_ang": 0.1, "binding_energy_eV": {"r²SCAN": 403.15, "HSE06": 403.27, "PBEsol": 403.27}, "shifts": [{"from": "free Zr(NMe2)4's N bonded to 2 C and Zr", "eV": {"r²SCAN": 0.31, "HSE06": 0.39, "PBEsol": 0.25}, "initial-state_part_in_r²SCAN_eV": 1.19, "final-state_part_in_r²SCAN_eV": -0.88}], "in_r²SCAN": {"bader_charge_without_and_with_the_hole_e": [-1.22, -1.18], "species'_gain_of_bader_electrons_with_the_hole": 0.33, "correction_for_the_hole's_images_already_included_eV": 2.92}}, {"line": "C 1s", "atom": "C3", "which_is": "C in C4H12N2Zr, bonded to 3 H and N", "atoms_like_it_with_itself": 4, "bond_lengths_ang": {"H": [1.09, 1.1, 1.1], "N": [1.45]}, "height_over_the_clean_face's_outermost_heavy_atom_ang": 1.5, "binding_energy_eV": {"r²SCAN": 290.08, "HSE06": 290.13, "PBEsol": 290.01}, "shifts": [{"from": "free Zr(NMe2)4's C bonded to 3 H and N (the mean of 8 such atoms, at 290.89 eV in r²SCAN, which lie from 290.81 to 290.98)", "eV": {"r²SCAN": -0.81, "HSE06": -0.79, "PBEsol": -0.85}, "initial-state_part_in_r²SCAN_eV": 0.07, "final-state_part_in_r²SCAN_eV": -0.88}], "in_r²SCAN": {"bader_charge_without_and_with_the_hole_e": [0.36, -0.76], "species'_gain_of_bader_electrons_with_the_hole": 0.17, "range_of_the_like_atoms'_initial-state_shifts_from_this_one_eV": [-0.02, 0.23], "correction_for_the_hole's_images_already_included_eV": 3.09}}, {"line": "N 1s", "atom": "N4", "which_is": "N in C4H12N2Zr, bonded to 2 C and Zr", "atoms_like_it_with_itself": 1, "bond_lengths_ang": {"C": [1.45, 1.45], "Zr": [2.04]}, "height_over_the_clean_face's_outermost_heavy_atom_ang": 1.3, "binding_energy_eV": {"r²SCAN": 402.22, "HSE06": 402.3, "PBEsol": 402.37}, "shifts": [{"from": "free Zr(NMe2)4's N bonded to 2 C and Zr", "eV": {"r²SCAN": -0.62, "HSE06": -0.58, "PBEsol": -0.64}, "initial-state_part_in_r²SCAN_eV": 0.21, "final-state_part_in_r²SCAN_eV": -0.83}], "in_r²SCAN": {"bader_charge_without_and_with_the_hole_e": [-1.31, -1.21], "species'_gain_of_bader_electrons_with_the_hole": 0.26, "correction_for_the_hole's_images_already_included_eV": 3.05}}, {"line": "O 1s", "atom": "O5", "which_is": "surface O bonded to H, and to Zr of the species", "atoms_like_it_with_itself": 1, "bond_lengths_ang": {"H": [0.97], "species Zr": [2.03]}, "hydrogen_bonds": ["donated to O, 1.88 Å from the H", "accepted from O, 1.91 Å from the H"], "height_over_the_clean_face's_outermost_heavy_atom_ang": -1.5, "binding_energy_eV": {"r²SCAN": 535.15, "HSE06": 535.15, "PBEsol": 535.12}, "shifts": [{"from": "the substrate's own line", "eV": {"r²SCAN": 0.6, "HSE06": 0.61, "PBEsol": 0.47}, "initial-state_part_in_r²SCAN_eV": -0.29, "final-state_part_in_r²SCAN_eV": 0.89}], "in_r²SCAN": {"bader_charge_without_and_with_the_hole_e": [-1.39, -0.88], "correction_for_the_hole's_images_already_included_eV": 2.75}}, {"line": "Ga 2p3/2", "atom": "Ga6", "which_is": "surface Ga bonded to 3 O, and to N of the species", "atoms_like_it_with_itself": 1, "bond_lengths_ang": {"O": [1.85, 1.86, 1.91], "species N": [1.91]}, "height_over_the_clean_face's_outermost_heavy_atom_ang": -1.0, "binding_energy_eV": {"r²SCAN": 1122.09, "HSE06": 1122.22, "PBEsol": 1121.89}, "shifts": [{"from": "the substrate's own line", "eV": {"r²SCAN": 0.37, "HSE06": 0.37, "PBEsol": 0.4}, "initial-state_part_in_r²SCAN_eV": 0.28, "final-state_part_in_r²SCAN_eV": 0.09}], "in_r²SCAN": {"bader_charge_without_and_with_the_hole_e": [1.79, 2.13], "correction_for_the_hole's_images_already_included_eV": 2.78}}, {"line": "O 1s", "atom": "O7", "which_is": "surface O bonded to 2 Zn, and to Zr of the species", "atoms_like_it_with_itself": 1, "bond_lengths_ang": {"Zn": [1.97, 1.99], "species Zr": [2.05]}, "hydrogen_bonds": ["accepted from O, 2.05 Å from the H"], "height_over_the_clean_face's_outermost_heavy_atom_ang": -1.7, "binding_energy_eV": {"r²SCAN": 534.28, "HSE06": 534.26, "PBEsol": 534.44}, "shifts": [{"from": "the substrate's own line", "eV": {"r²SCAN": -0.26, "HSE06": -0.28, "PBEsol": -0.2}, "initial-state_part_in_r²SCAN_eV": -0.32, "final-state_part_in_r²SCAN_eV": 0.06}], "in_r²SCAN": {"bader_charge_without_and_with_the_hole_e": [-1.28, -0.8], "correction_for_the_hole's_images_already_included_eV": 2.72}}, {"line": "O 1s", "atom": "O8", "which_is": "surface O bonded to Ga, and to Zr of the species", "atoms_like_it_with_itself": 1, "bond_lengths_ang": {"Ga": [1.79], "species Zr": [1.96]}, "height_over_the_clean_face's_outermost_heavy_atom_ang": -0.6, "binding_energy_eV": {"r²SCAN": 534.33, "HSE06": 534.33, "PBEsol": 534.43}, "shifts": [{"from": "the substrate's own line", "eV": {"r²SCAN": -0.22, "HSE06": -0.2, "PBEsol": -0.21}, "initial-state_part_in_r²SCAN_eV": -0.58, "final-state_part_in_r²SCAN_eV": 0.36}], "in_r²SCAN": {"bader_charge_without_and_with_the_hole_e": [-1.25, -0.75], "correction_for_the_hole's_images_already_included_eV": 2.81}}], "agreement_of_the_functionals": {"shifts_whose_sign_they_agree_on": 7, "shifts_whose_sign_they_disagree_on": 0, "other_shifts_within_0.1_eV_of_zero_in_one_or_more": 1, "their_mean_span": "0.08 eV, or 19% of the shifts' mean size"}, "clean_face's_top_atoms'_binding_energies_in_r²SCAN_eV": ["O bonded to H, Ga and In, 2.7 Å deep: 535.99", "O bonded to H, Ga and In, 0.3 Å deep: 537.20", "Ga bonded to 4 O, 2.0 Å deep: 1121.90", "Ga bonded to 4 O, 2.5 Å deep: 1122.23", "O bonded to H and Ga, 0.0 Å deep: 536.09", "O bonded to H and Ga, 0.4 Å deep: 536.46", "O bonded to H and 2 Zn, 1.8 Å deep: 536.45", "O bonded to H, In and Zn, 0.5 Å deep: 535.83", "Ga bonded to 5 O, 1.8 Å deep: 1122.26"], "structure": {"about": "In Å, with z along the outward normal. The atoms with lines are numbered, and the rest of the species and the slab's nearest atoms follow.", "cell_ang": [[10.829, 0.0, 0.0], [0.318, 10.751, 0.0], [0.0, 0.0, 25.0]], "atoms": ["Zr1 0.00 0.00 0.00", "N2 2.29 -1.41 0.70", "C3 -2.00 -0.97 2.02", "N4 -0.83 -0.12 1.85", "O5 -0.28 -1.77 -0.95", "Ga6 3.78 -1.35 -0.50", "O7 -1.43 0.93 -1.14", "O8 1.39 1.38 -0.02", "C 1.90 -2.79 1.01", "C 2.68 -0.72 1.94", "H 2.69 -3.34 1.54", "H 1.01 -2.78 1.66", "H 1.64 -3.33 0.11", "H 1.83 -0.73 2.64", "H 2.91 0.33 1.73", "H 3.54 -1.19 2.44", "C -0.62 0.76 2.97", "H -2.13 -1.62 1.15", "H -1.89 -1.63 2.91", "H -2.92 -0.39 2.15", "H 0.24 1.42 2.78", "H -1.49 1.40 3.16", "H -0.41 0.20 3.90", "H -0.13 -2.00 -1.89", "Ga 2.46 1.46 -1.46", "O 3.78 0.15 -1.58", "O 4.43 -2.84 -1.40", "O 5.61 -1.11 0.00", "H -0.96 -3.50 -0.49", "Zn -0.51 0.87 -2.88", "Zn -2.57 2.47 -1.68", "H 8.08 -0.53 -1.68", "O 1.98 -4.84 -1.96", "O 7.12 -3.50 0.21", "H 4.65 2.18 1.04", "H 6.67 -3.46 1.07", "Zn 5.69 0.62 -0.76", "O -0.36 -3.18 -3.34", "O -0.99 -4.45 -0.72", "O 1.40 0.67 -2.79", "O -1.57 2.33 -3.66", "Ga 6.37 -2.42 -1.20", "O 7.47 -1.15 -2.14", "Ga 0.11 -4.56 -2.22", "O 3.24 3.01 -2.00", "Ga 3.79 -4.44 -1.97", "O -1.32 -0.48 -4.07"]}, "run_times": ["the ground state of a slab in VASP, in PBEsol and then r²SCAN and then HSE06, with its answer to a field (122 atoms): 1,932 s on 16 vCPUs (AMD EPYC).", "a core hole of a slab in VASP, in PBEsol and then r²SCAN and then HSE06, 8 runs (122 atoms): 1,187 to 1,686 s each on 16 vCPUs (AMD EPYC)."]}